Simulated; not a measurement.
{"formula": "Pd6Al", "space_group": "R-3m", "property": "plasma frequency and Fermi velocity", "method": {"name": "r²SCAN", "program": "The DFT code and BoltzTraP2 26.3.1", "known_error": "In our tests on 28 metals, its plasma frequencies missed the measured ones by 13% in the median and were mostly too high, most of all in the magnets Fe and FeSn, at 1.7 and 2.6 times the measured."}, "notes": ["BoltzTraP2 interpolated the bands from 12546 irreducible k-points. The sums over the Fermi surface are at 300 K, without spin–orbit coupling. The plasma frequency is Drude's, unscreened. All electrons are taken to have one mean free path λ, which isn't calculated. Correlations that make electrons heavier are left out."], "structure": {"cell": {"a": 4.379, "c": 18.719}, "sites": [["Pd", "6c", 0, 0, 0.1382], ["Pd", "6c", 0, 0, 0.2888], ["Pd", "6c", 0, 0, 0.4301], ["Al", "3a", 0, 0, 0]], "relaxed_in": "r²SCAN", "starting_structure": "a calculated one from the Alexandria database"}, "values": {"plasma_frequency_eV": 4.23, "rms_fermi_velocity_1e5_m_per_s": 3.58, "resistivity_times_mean_free_path_1e-16_ohm_m2": 12.0, "lowest_plasma_frequency_eV": 4.07, "highest_plasma_frequency_eV": 4.54, "resistivity_times_mean_free_path_along_best_axis_1e-16_ohm_m2": 10.7, "resistivity_times_mean_free_path_along_worst_axis_1e-16_ohm_m2": 12.7}, "ground_state": {"method": "r²SCAN", "program": "dft", "energy_above_hull_meV_per_atom": 78, "magnetic_order": "none"}, "notes_on_the_results": {"notes": ["The plasma frequency is 4.07 eV in the ab plane and 4.54 along c, with a root mean square of 4.23. On their own k-mesh, these sums have 0.79 states per eV and atom at the Fermi level.", "The resistivity times λ is 12.7 × 10⁻¹⁶ Ω m² in the ab plane and 10.7 along c, with a harmonic mean of 12.0."]}, "run_times": {"this_property": ["r²SCAN single point with band energies, 2 runs (7 atoms, 500 k-points): 19 s (bands at 98 k-points) and 20 s (bands at 213 k-points) on 4 vCPUs (Intel Xeon).", "r²SCAN single point with band energies, 21 runs (7 atoms, 500 k-points): from 8 s (bands at 320 k-points) to 35 s (bands at 1,255 k-points) on 16 vCPUs, summing to 5.3 min.", "BoltzTraP2, band interpolation and Boltzmann transport, 4 runs (7 atoms, 6 bands): from 6 s (98 irreducible k-points) to 18 s (1,513 irreducible k-points) on 4 vCPUs (AMD EPYC), summing to 41 s.", "BoltzTraP2, band interpolation and Boltzmann transport, 2 runs (7 atoms, 6 bands): 94 s (3,806 irreducible k-points) and 12 min (12,546 irreducible k-points) on 32 vCPUs (AMD EPYC).", "Together these used 8.9 vCPU-hours."]}}